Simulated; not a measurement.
{"material": "amorphous ZrO₂", "defect": "Ru in place of Zr", "method": "These results are calculated by density functional theory, in the hybrid HSE06 unless a key names another functional. The film is modelled by 6 periodic cells, with no surface, which were chosen from 12 for a low energy and a wide gap. First the learned potential PET-MAD-S 1.6 quenched them from the melt at about 70 K/ps, with springs to keep hot anions from pairing. r²SCAN then aged each by keeping whichever of over 100 local disturbances lowered it, and r²SCAN+rVV10 relaxed it to zero stress. Plain r²SCAN then relaxed its atoms once more. Each site is a random Zr atom of a cell. The film only relaxes about the defect, and isn't melted or annealed with it, so an impurity that was there during growth may be bonded otherwise. Our plane-wave PAW DFT code relaxed each charge at fixed volume and spin, first in r²SCAN (500 eV) from distorted starts and from the neighbouring charges' structures, and then in HSE06 (450 eV) from the best of those, at Γ. Spin–orbit coupling and zero-point motion are left out. Charged cells have Kumagai and Oba's correction, and vertical levels that of Gake et al., both in our own code, with the film's dielectric constants from perturbation theory in r²SCAN, at Γ in one to three of its cells.", "known_error": "In our tests, mostly on vacancies, H and main-group guests in oxides and nitrides, a site's thermodynamic level in HSE06 moved by 0.05 eV in VASP at the same structures (root mean square), by 0.2 in a cell four times as large, and by 0.2 with 60% more starts, which moved a mean of six sites by 0.1. Most hardly moved, and a few by 1 eV or more. Those starts moved HSE06's vertical levels by 0.4 eV, and formation energies in both HSE06 and r²SCAN by 0.2, apart from two sites in Si₃N₄. Where we compared them, HSE06's gaps of such cells lay from about 1.5 eV under measured ones (SiO₂ and AlN) to about 1 over (Nb₂O₅), so whether a level near an edge is in a real film's gap isn't settled.", "check_against_measurements": "In HSE06, eleven vertical levels in amorphous oxides were 0.9 eV from measured absorption, photoemission and detrapping energies (root mean square), which misses our bar of 0.6, though an absorption also has the attraction that these leave out. The error in a change was 1.2 eV, against 2.1 for predicting none. HSE06's thermodynamic levels in two silicate glasses failed against redox potentials in melts: under 80% of pairs were in order, and changes were worse than predicting none. A melt compensates each charge and these cells don't, and the errors follow the defect's charge, by about 1 eV for each unit.", "definitions": "A level is the Fermi level at which two relaxed charges are equal in energy, whatever barrier lies between them. A vertical level keeps the atoms of its first charge, and has no attraction between electron and hole. Each method's edges are its own highest filled and lowest empty levels of the same cell with nothing added. They can be tail states, and they and the film's own traps can lie on the miscoordinated atoms that a fast quench leaves. U is the level at which a charge gains an electron less that at which it loses one. It is given only at sites where every carrier is on or beside the defect, and the spin on the Ru changes in both steps with no bond between anions made or broken, so its mean needn't be the difference of the mean levels. A carrier counts as spread if under about half of it lies in a sphere of 15 atoms' volume. So small a cell can't hold a shallow, hydrogen-like state. A state with no unpaired electron is spin-restricted. Each method has its own state of each charge, which is the lowest that it found, except that one with a spread carrier has to be 0.7 eV lower to count, and one with a carrier trapped elsewhere 0.5 eV. Charges that weren't tried can be lower, as the film itself can trap further carriers. A bond is any contact within 0.45 Å of the covalent radii's sum that no third atom bridges at over 80°. Formation energies have the Fermi level at the method's own valence edge, and exchange atoms with hcp Ru and ω-Zr. They leave out what the glass itself gained, where undoing the defect shows a gain. If the Ru held all the change, its formal valence would be the charge plus 4. An atom's spin or share is that in its Voronoi cell.", "charges_tried": ["+2", "+1", "0", "−1", "−2"], "site": "2 of 6", "place_angstrom": [5.25, 2.88, 7.09], "bonds_of_the_Zr_that_was_there_in_r2scan": "O at 1.96, O at 2.12, O at 2.13, O at 2.14, O at 2.17, O at 2.19 Å", "the_host_cells_atoms_by_number_of_bonds_in_r2scan": {"O": {"2": 3, "3": 43, "4": 26}, "Zr": {"5": 1, "6": 15, "7": 16, "8": 4}}, "structure_before_relaxing_made_from_the_r2scan_host": {"lattice_angstrom": [[10.861, 0.151, -0.11], [0.15, 10.76, 0.045], [-0.113, 0.045, 11.464]], "positions_angstrom": {"O1": [0.73, 4.31, 7.29], "O2": [6.19, 6.11, 2.67], "O3": [8.78, 1.59, 7.95], "O4": [4.35, 8.71, 2.46], "O5": [4.2, 3.57, 3.59], "O6": [9.13, 3.8, 9.23], "O7": [7.6, 9.47, 9.8], "O8": [1.07, 7.69, 3.89], "O9": [5.86, 8.81, 6.15], "O10": [7.68, 1.45, 10.52], "O11": [7.83, 4.8, 4.19], "O12": [6.76, 4.52, 10.33], "O13": [4.13, 9.44, 11.27], "O14": [4.54, 1.29, 11.32], "O15": [1.92, 7.58, 10.97], "O16": [0.41, 2.26, 9.18], "O17": [2.06, 2.89, 0.31], "O18": [6.11, 3.83, 1.19], "O19": [1.89, 5.22, 5.14], "O20": [6.24, 3.5, 5.52], "O21": [0.19, 0.56, 0.43], "O22": [4.6, 7.07, 7.99], "O23": [7.41, 7.14, 4.8], "O24": [0.77, 10.2, 3.79], "O25": [3.66, 10.44, 4.67], "O26": [0.07, 10.2, 6.84], "O27": [3.08, 10.4, 7.68], "O28": [3.69, 4.33, 6.91], "O29": [3.76, 1.9, 5.94], "O30": [10.2, -0.07, 9.42], "O31": [2.92, 2.02, 8.66], "O32": [1.68, 2.32, 4.25], "O33": [6.6, 6.89, 9.81], "O34": [0.8, 1.76, 6.66], "O35": [5.22, 6.02, 5.3], "O36": [10.17, 5.62, 4.28], "O37": [10.24, 1.79, 2.98], "O38": [8.07, 9.63, 7.39], "O39": [2.84, 6.3, 2.16], "O40": [9.06, 10.29, 1.9], "O41": [8.75, 6.04, 10.92], "O42": [6.71, 9.46, 3.83], "O43": [2.85, 5.44, 9.22], "O44": [2.15, 10.86, 10.16], "O45": [7.63, 2.49, 3.04], "O46": [9.8, 7.99, 6.16], "O47": [0.65, 5.04, 10.47], "O48": [8.58, 4.92, 1.79], "O49": [0.96, 8.74, 9.03], "O50": [7.55, 6.92, 7.42], "O51": [1.6, 6.89, 7.17], "O52": [6.26, 4.65, 7.89], "O53": [5.37, 1.07, 2.92], "O54": [9.03, 4.99, 6.86], "O55": [10.57, 6.73, 1.85], "O56": [10.1, 6.87, 8.51], "O57": [10.09, 3.06, 0.39], "O58": [6.09, 0.96, 6.67], "O59": [9.24, 8.35, 3.64], "O60": [0.41, 4.04, 2.4], "O61": [6.71, 10.44, 1.16], "O62": [7.72, 7.58, 1.28], "O63": [10.16, 8.82, 0.2], "O64": [8.83, 10.87, 4.72], "O65": [4.8, 6.33, 11.43], "O66": [9.67, 2.81, 5.3], "O67": [4.3, 3.73, 10.22], "O68": [3.55, 7.81, 4.91], "O69": [1.77, 8.99, 1.58], "O70": [2.76, 0.76, 2.15], "O71": [5.67, 1.89, 8.96], "O72": [5.43, 10.08, 8.53], "Zr73": [6.92, 5.76, 0.53], "Zr74": [5.48, 7.71, 4.08], "Zr75": [2.1, 3.29, 6.04], "Zr76": [3.45, 6.35, 6.39], "Zr77": [9.7, 1.86, 10.3], "Zr78": [2.2, 3.52, 9.95], "Zr79": [5.98, 2.73, 10.94], "Zr80": [10.01, 8.99, 7.95], "Zr81": [4.66, 10.47, 6.44], "Zr82": [8.51, 6.56, 3.11], "Zr83": [-0.11, 6.03, 6.3], "Zr84": [7.44, 0.43, 2.96], "Zr85": [0.94, 1.93, 1.68], "Zr86": [8.24, 5.58, 8.99], "Zr87": [4.92, 5.52, 9.45], "Zr88": [8.14, 9.26, 0.3], "Zr89": [8.09, 9.03, 5.37], "Zr90": [9.41, 3.56, 3.41], "Zr91": [4.7, 10.61, 1.38], "Zr92": [6.38, 8.25, 8.31], "Zr93": [7.22, 0.53, 8.55], "Zr94": [1.25, 6.65, 9.27], "Zr95": [7.05, 5.39, 6.02], "Zr96": [2.51, 9.1, 3.61], "Zr97": [10.63, 8.91, 2.32], "Zr98": [10.33, 5.08, 0.46], "Zr99": [10.6, 0.93, 4.9], "Zr100": [3.9, 0.38, 9.58], "Zr101": [9.94, 3.18, 7.4], "Zr102": [0.9, 9.53, 11.03], "Zr103": [3.56, 7.54, 0.77], "Zr104": [1.12, 0.43, 8.23], "Zr105": [6.09, 3.96, 3.24], "Zr106": [1.28, 5.77, 3.23], "Zr107": [3.61, 1.68, 3.81], "Ru108": [5.25, 2.88, 7.09]}}, "gap_in_hse06_ev": 5.35, "gap_in_r2scan_ev": 4.2, "levels": [{"charges": "+2/+1", "above_valence_edge_in_hse06_ev": 1.02, "below_conduction_edge_in_hse06_ev": 4.33, "above_valence_edge_in_r2scan_ev": 0.52}, {"charges": "+1/0", "above_valence_edge_in_hse06_ev": 1.94, "below_conduction_edge_in_hse06_ev": 3.41, "above_valence_edge_in_r2scan_ev": 1.47}, {"charges": "0/−1", "above_valence_edge_in_hse06_ev": 2.76, "below_conduction_edge_in_hse06_ev": 2.59, "above_valence_edge_in_r2scan_ev": 2.18}, {"charges": "−1/−2", "above_valence_edge_in_hse06_ev": 3.86, "below_conduction_edge_in_hse06_ev": 1.49, "above_valence_edge_in_r2scan_ev": 3.16}], "vertical_levels": [{"from_charge": "+2", "to_charge": "+1", "above_valence_edge_in_hse06_ev": 2.18, "below_conduction_edge_in_hse06_ev": 3.17}, {"from_charge": "+1", "to_charge": "0", "above_valence_edge_in_hse06_ev": 2.86, "below_conduction_edge_in_hse06_ev": 2.49}, {"from_charge": "0", "to_charge": "+1", "above_valence_edge_in_hse06_ev": 1.05, "below_conduction_edge_in_hse06_ev": 4.3}, {"from_charge": "0", "to_charge": "−1", "above_valence_edge_in_hse06_ev": 3.63, "below_conduction_edge_in_hse06_ev": 1.72}, {"from_charge": "−1", "to_charge": "0", "above_valence_edge_in_hse06_ev": 1.9, "below_conduction_edge_in_hse06_ev": 3.45}, {"from_charge": "−1", "to_charge": "−2", "above_valence_edge_in_hse06_ev": 4.73, "below_conduction_edge_in_hse06_ev": 0.62}, {"from_charge": "−2", "to_charge": "−1", "above_valence_edge_in_hse06_ev": 2.96, "below_conduction_edge_in_hse06_ev": 2.39}], "u_by_charge_in_hse06_ev": {"+1": 0.92, "0": 0.82, "−1": 1.1}, "states_in_hse06": [{"charge": "+2", "unpaired_electrons": 2, "carriers": "on or beside the defect", "lowest_of_the_charges_tried_at_fermi_levels": "below 1.02 eV", "formation_energy_in_r2scan_ev": 6.73, "correction_included_in_hse06_ev": 0.26, "bonds_of_the_added_Ru": "O at 1.74, O at 1.84, O at 1.88, O at 1.93, O at 2.08, O at 2.12 Å", "atoms_with_most_spin": [{"atom": "Ru108", "spin": 1.26}, {"atom": "O20", "spin": 0.26, "from_the_added_atom_angstrom": 1.7, "bonds": "Ru at 1.74, Zr at 2.23, Zr at 2.68 Å"}, {"atom": "O71", "spin": 0.11, "from_the_added_atom_angstrom": 1.8, "bonds": "Ru at 1.84, Zr at 2.25, Zr at 2.27 Å"}], "other_minima": [{"uncorrected_energy_over_this_in_hse06_ev": -0.01, "unpaired_electrons": 4, "carriers": "some trapped elsewhere in the film"}, {"uncorrected_energy_over_this_in_hse06_ev": 0.3, "unpaired_electrons": 0}], "unpaired_electrons_tried_in_either_method": [0, 2, 4], "starts": {"HSE06": 3, "r²SCAN": 17}, "largest_force_ev_per_angstrom": 0.012, "relaxed_positions_of_atoms_that_moved_over_0.15_angstrom": {"O5": [4.4, 3.5, 3.6], "O10": [7.55, 1.5, 10.38], "O14": [4.6, 1.13, 11.17], "O19": [2.01, 5.2, 5.26], "O20": [6.33, 3.37, 5.67], "O28": [3.97, 4.25, 6.95], "O29": [4.01, 1.93, 6.02], "O31": [2.57, 2.33, 8.27], "O32": [1.84, 2.37, 4.51], "O34": [0.63, 1.77, 6.66], "O71": [5.69, 2.18, 8.66], "Zr75": [2.14, 3.2, 6.34], "Zr79": [5.88, 2.78, 10.84], "Zr100": [3.85, -0.09, 9.75], "Zr105": [6.18, 3.97, 3.07]}}, {"charge": "+1", "unpaired_electrons": 3, "carriers": "on or beside the defect", "lowest_of_the_charges_tried_at_fermi_levels": "above 1.02 eV and below 1.94 eV", "formation_energy_in_r2scan_ev": 7.25, "correction_included_in_hse06_ev": 0.06, "bonds_of_the_added_Ru": "O at 1.79, O at 1.95, O at 1.96, O at 1.99, O at 2.02, O at 2.24 Å", "atoms_with_most_spin": [{"atom": "Ru108", "spin": 2.05}, {"atom": "O20", "spin": 0.35, "from_the_added_atom_angstrom": 1.8, "bonds": "Ru at 1.79, Zr at 2.20, Zr at 2.41 Å"}, {"atom": "O52", "spin": 0.16, "from_the_added_atom_angstrom": 2.0, "bonds": "Ru at 1.96, Zr at 2.17, Zr at 2.46, Zr at 2.63 Å"}, {"atom": "O58", "spin": 0.1, "from_the_added_atom_angstrom": 2.0, "bonds": "Ru at 1.99, Zr at 2.13, Zr at 2.18 Å"}], "other_minima": [{"uncorrected_energy_over_this_in_hse06_ev": 0.33, "unpaired_electrons": 1}], "unpaired_electrons_tried_in_either_method": [1, 3], "starts": {"HSE06": 2, "r²SCAN": 13}, "largest_force_ev_per_angstrom": 0.027, "relaxed_positions_of_atoms_that_moved_over_0.15_angstrom": {"O5": [4.27, 3.52, 3.45], "O10": [7.56, 1.52, 10.43], "O20": [6.11, 3.46, 5.44], "O27": [3.14, 10.56, 7.77], "O28": [3.9, 4.3, 6.94], "O29": [3.98, 1.9, 6.0], "O31": [2.55, 2.33, 8.29], "O32": [1.78, 2.31, 4.54], "O34": [0.61, 1.78, 6.69], "O52": [6.31, 4.39, 7.78], "O58": [6.2, 1.12, 6.69], "O71": [5.42, 1.8, 8.91], "Zr75": [2.15, 3.2, 6.37], "Zr78": [2.09, 3.58, 9.87], "Zr79": [5.85, 2.76, 10.81], "Zr100": [3.94, 0.17, 9.7], "Zr105": [6.13, 3.96, 3.08], "Ru108": [5.35, 2.9, 6.96]}}, {"charge": "0", "unpaired_electrons": 2, "carriers": "on or beside the defect", "lowest_of_the_charges_tried_at_fermi_levels": "above 1.94 eV and below 2.76 eV", "formation_energy_in_r2scan_ev": 8.71, "bonds_of_the_added_Ru": "O at 1.81, O at 1.94, O at 2.05, O at 2.07, O at 2.16, O at 2.29 Å", "atoms_with_most_spin": [{"atom": "Ru108", "spin": 1.49}, {"atom": "O20", "spin": 0.27, "from_the_added_atom_angstrom": 1.8, "bonds": "Ru at 1.81, Zr at 2.15, Zr at 2.39 Å"}], "other_minima": [{"uncorrected_energy_over_this_in_hse06_ev": 0.44, "unpaired_electrons": 0}, {"uncorrected_energy_over_this_in_hse06_ev": 0.54, "unpaired_electrons": 4}], "unpaired_electrons_tried_in_either_method": [0, 2, 4], "starts": {"HSE06": 3, "r²SCAN": 15}, "largest_force_ev_per_angstrom": 0.052, "relaxed_positions_of_atoms_that_moved_over_0.15_angstrom": {"O5": [4.25, 3.53, 3.45], "O10": [7.57, 1.52, 10.44], "O20": [6.09, 3.54, 5.48], "O27": [3.15, 10.58, 7.78], "O28": [3.89, 4.4, 7.03], "O29": [3.99, 1.9, 5.98], "O31": [2.57, 2.35, 8.29], "O32": [1.79, 2.34, 4.55], "O34": [0.63, 1.79, 6.69], "O52": [6.4, 4.56, 7.84], "O58": [6.21, 1.07, 6.72], "O71": [5.4, 1.75, 8.97], "Zr75": [2.19, 3.22, 6.39], "Zr79": [5.85, 2.73, 10.85], "Zr100": [3.95, 0.17, 9.71]}}, {"charge": "−1", "unpaired_electrons": 1, "carriers": "on or beside the defect", "lowest_of_the_charges_tried_at_fermi_levels": "above 2.76 eV and below 3.86 eV", "formation_energy_in_r2scan_ev": 10.89, "correction_included_in_hse06_ev": 0.09, "bonds_of_the_added_Ru": "O at 1.90, O at 2.00, O at 2.08, O at 2.12, O at 2.22, O at 2.37 Å", "atoms_with_most_spin": [{"atom": "Ru108", "spin": 0.82}, {"atom": "O20", "spin": 0.11, "from_the_added_atom_angstrom": 1.9, "bonds": "Ru at 1.90, Zr at 2.10, Zr at 2.26 Å"}], "other_minima": [{"uncorrected_energy_over_this_in_hse06_ev": 0.52, "unpaired_electrons": 3}], "unpaired_electrons_tried_in_either_method": [1, 3, 5], "starts": {"HSE06": 2, "r²SCAN": 13}, "largest_force_ev_per_angstrom": 0.038, "relaxed_positions_of_atoms_that_moved_over_0.15_angstrom": {"O5": [4.21, 3.54, 3.42], "O10": [7.58, 1.53, 10.44], "O20": [6.09, 3.58, 5.42], "O27": [3.15, 10.59, 7.79], "O28": [3.88, 4.45, 7.05], "O29": [3.95, 1.88, 5.96], "O31": [2.57, 2.37, 8.29], "O32": [1.77, 2.33, 4.54], "O34": [0.64, 1.8, 6.7], "O52": [6.42, 4.63, 7.86], "O58": [6.24, 1.05, 6.7], "O71": [5.38, 1.67, 9.03], "Zr75": [2.21, 3.22, 6.38], "Zr79": [5.84, 2.71, 10.86], "Zr81": [4.72, 10.63, 6.5], "Zr87": [4.92, 5.43, 9.28], "Zr100": [3.98, 0.14, 9.72]}}, {"charge": "−2", "unpaired_electrons": 0, "carriers": "on or beside the defect", "lowest_of_the_charges_tried_at_fermi_levels": "above 3.86 eV", "formation_energy_in_r2scan_ev": 14.05, "correction_included_in_hse06_ev": 0.35, "bonds_of_the_added_Ru": "O at 2.01, O at 2.04, O at 2.16, O at 2.16, O at 2.22, O at 2.43 Å", "other_minima": [{"uncorrected_energy_over_this_in_hse06_ev": 0.26, "unpaired_electrons": 2}, {"uncorrected_energy_over_this_in_hse06_ev": 0.81, "unpaired_electrons": 4}], "unpaired_electrons_tried_in_either_method": [0, 2, 4], "starts": {"HSE06": 3, "r²SCAN": 13}, "largest_force_ev_per_angstrom": 0.014, "relaxed_positions_of_atoms_that_moved_over_0.15_angstrom": {"O2": [6.26, 5.95, 2.57], "O5": [4.19, 3.53, 3.28], "O10": [7.58, 1.53, 10.41], "O12": [6.63, 4.45, 10.23], "O18": [6.17, 3.72, 1.1], "O20": [6.03, 3.64, 5.28], "O27": [3.15, 10.59, 7.8], "O28": [3.88, 4.53, 7.1], "O29": [3.95, 1.88, 5.95], "O31": [2.56, 2.36, 8.31], "O32": [1.81, 2.4, 4.55], "O35": [5.19, 6.18, 5.33], "O37": [10.41, 1.82, 3.03], "O41": [8.67, 5.91, 10.9], "O52": [6.48, 4.65, 7.82], "O58": [6.29, 1.02, 6.67], "O71": [5.36, 1.59, 9.05], "Zr74": [5.44, 7.89, 4.23], "Zr75": [2.28, 3.22, 6.43], "Zr79": [5.83, 2.68, 10.84], "Zr81": [4.73, 10.68, 6.51], "Zr87": [4.92, 5.36, 9.19], "Zr100": [3.98, 0.11, 9.72]}}]}